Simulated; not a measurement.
{"formula": "WFeCo", "space_group": "Imma", "property": "relaxed structure and formation energy", "method": {"name": "r²SCAN", "program": "dft", "known_error": "On magnetic metals in our tests, it missed measured formation enthalpies by 0.08 eV per atom and volumes by 2% on average. Its competing phases and elements may have used any of our builds. Put on one zero, their energies agreed within 0.13 meV per atom in nine of ten, but about one magnetic run in fifty ended in another state."}, "notes": ["A learned potential took the relaxation's first steps, and DFT finished it. No distortion of lower symmetry was looked for, except any that an order of spins or orbitals brings, so the crystal may be unstable against one.", "The values with spin–orbit coupling rest on a further run, with no atom moved and the spins started along c. All the others leave it out.", "The hull is built from a list of measured and predicted phases of these elements, in the same method. Most of those were relaxed by a learned potential and then loosely by DFT, which in a few left the potential's cell as it was.", "In our tests the cohesive energies of 22 transition metals missed by 0.4 eV per atom on average, and a compound carries its elements' errors in proportion.", "The states at the Fermi level are averaged over about 0.1 eV.", "The formation energy is relative to bcc W, ferromagnetic bcc Fe and ferromagnetic fcc Co (lower in r²SCAN than its usual form).", "Our list of phases has no other structure of this formula, so none was compared.", "r²SCAN puts the magnetic metals Cr, Fe and Co too low in energy beside many of their compounds, so one that has been made can seem unstable, most of all where that element is among its competing phases. In our tests, the formation energies of CoSb, Co₂P, Zr₂Co, HfCo₂, FeGe, FeSi and Cr₃Si lay about 0.1 to 0.2 eV per atom above measured ones, but those of Pt's alloys with Cr or Fe (CrPt₃, FePt, FePt₃ and Fe₃Pt) lay about as far below.", "r²SCAN can give a metal moments that are too large, or that the real one lacks, and can choose the wrong order."], "values": {"formation_energy_eV_per_atom": 0.108, "energy_above_hull_meV_per_atom": 254, "cohesive_energy_eV_per_atom": 5.68, "band_gap_eV": 0.0, "states_at_fermi_level_per_eV_per_atom": 1.11, "unenhanced_sommerfeld_coefficient_mJ_per_K2_per_mol_of_atoms": 2.62, "density_g_per_cm3": 13.25, "volume_Å3_per_atom": 12.47, "magnetic_order": "ferromagnetic", "kind_of_order_is_decided_in_this_method": true, "net_moment_μB_per_formula_unit": 4.02, "formation_energy_with_spin_orbit_eV_per_atom": 0.115, "band_gap_with_spin_orbit_eV": 0.0, "states_at_fermi_level_with_spin_orbit_per_eV_per_atom": 1.11, "dimensions_of_bonding": 3, "is_polar": false, "nearest_neighbours_Å": {"Fe–Co": 2.36, "Fe–Fe": 2.36, "W–Fe": 2.75}, "neighbours": {"W": "6 Fe (2 at 2.75 and 4 at 2.79 Å), 6 Co at 2.77 Å and 4 W (2 at 2.89 and 2 at 2.91 Å)", "Fe": "2 Fe at 2.36 Å, 4 Co at 2.36 Å and 6 W (2 at 2.75 and 4 at 2.79 Å) [icosahedron]", "Co": "4 Fe at 2.36 Å, 2 Co at 2.39 Å and 6 W at 2.77 Å [icosahedron]"}, "lowest_mixture_of_other_formulas": [{"formula": "FeCo", "space_group": "Pm-3m", "share_of_atoms": 0.667, "formation_energy_eV_per_atom": -0.219, "structure_is_from": "the Materials Project"}, {"formula": "W", "share_of_atoms": 0.333}], "energy_above_that_mixture_meV_per_atom": 254}, "structure": {"cell": {"a": 4.713, "b": 4.783, "c": 6.639}, "sites": [["W", "4e", 0, 0.25, 0.6243], ["Fe", "4c", 0.25, 0.25, 0.25], ["Co", "4a", 0, 0, 0]], "relaxed_in": "r²SCAN", "before_relaxation": {"source": "a calculated one from the Alexandria database", "space_group": "Imma", "cell": {"a": 4.669, "b": 4.752, "c": 6.642}, "sites": [["W", "4e", 0, 0.25, 0.6244], ["Fe", "4c", 0.25, 0.25, 0.25], ["Co", "4a", 0, 0, 0]]}}, "run_times": {"relaxation_and_ground_state": ["The learned potential PET-OMat, first guess at the structure, which DFT may not use (6 atoms): 9 s on 4 vCPUs (AMD EPYC).", "r²SCAN single point, 12 runs: from 8 s (6 atoms, 432 k-points, light settings) to 56 s (12 atoms, 216 k-points, spin-polarised, light settings) on 4 vCPUs (AMD EPYC), summing to 5.4 min.", "r²SCAN single point, 5 runs (spin-polarised): from 12 s (6 atoms, 432 k-points, light settings) to 30 s (12 atoms, 256 k-points, light settings) on 16 vCPUs (AMD EPYC), summing to 1.7 min.", "r²SCAN relaxation, 3 runs (spin-polarised): from 21 s (6 atoms, 8×8×8 k-mesh, 14 steps) to 46 s (12 atoms, 256 k-points, 11 steps) on 16 vCPUs (AMD EPYC), summing to 96 s.", "r²SCAN single point with band energies (6 atoms, 1,152 k-points, bands at 433 k-points, spin-polarised): 21 s on 16 vCPUs (AMD EPYC).", "r²SCAN single point with density of states (6 atoms, 6×6×6 k-mesh, 12×12×12 k-mesh for the density of states, spin-polarised): 10 s on 16 vCPUs (AMD EPYC).", "r²SCAN+SOC single point with density of states (6 atoms, 6×6×6 k-mesh, 12×12×12 k-mesh for the density of states): 17 s on 16 vCPUs (AMD EPYC).", "Together these used 88 vCPU-minutes."]}}